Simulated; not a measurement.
{"formula": "BiMg2AlO6", "space_group": "R3", "property": "dielectric response", "method": {"name": "r²SCAN perturbation theory, at 0 K", "program": "dft", "known_error": "In our tests of r²SCAN on salts of Pb or Bi, without spin–orbit coupling, the static permittivity was typically 17% from the measured one and up to 68% (12 crystals), and no electronic permittivity under 10 was compared with a measurement."}, "notes": ["r²SCAN can greatly overstate the polar distortion of a salt of Pb or Bi, and the frequencies and the static permittivity may then be well off.", "The indices and the reflectance, at normal incidence, hold well below the gap and above the vibrations, and the polarisability is by Clausius and Mossotti's relation. A single permittivity is a mean over directions, and the single index and the reflectance follow from the mean electronic permittivity. The principal indices are listed lowest first, and the birefringence is their spread.", "Tensors have x along a and y in the plane of a and b, and a Born tensor is that of the atom at its site's listed position, with a row for each direction of the field. An element's sites are numbered in the structure's order.", "The listed frequencies are harmonic, at Γ and transverse, with each degenerate set given once. Stability away from Γ wasn't calculated.", "The static permittivity is for a cell that keeps its shape, so it leaves out any part from a piezoelectric strain.", "The remaining notes are on the crystal's structure and ground state.", "The gap in r²SCAN is typically 20 to 30% too narrow, by our tests."], "structure": {"cell": {"a": 5.16, "c": 13.778}, "sites": [["Bi", "3a", 0, 0, 0], ["Mg", "3a", 0, 0, 0.2084], ["Mg", "3a", 0, 0, 0.7125], ["Al", "3a", 0, 0, 0.5014], ["O", "9b", 0.0078, 0.641, 0.7715], ["O", "9b", 0.0443, 0.3807, 0.2651]], "relaxed_in": "r²SCAN", "starting_structure": "a calculated one from the Alexandria database"}, "values": {"static_permittivity": 11.9, "electronic_permittivity": 4.24, "ionic_permittivity": 7.71, "refractive_index": 2.06, "principal_refractive_indices": [2.051, 2.051, 2.073], "birefringence": 0.022, "reflectance_below_the_gap": 0.12, "electronic_polarisability_Å3_per_formula_unit": 13.1, "static_permittivity_tensor": [[10.8, 0, 0], [0, 10.8, 0], [0, 0, 14.2]], "electronic_permittivity_tensor": [[4.21, 0, 0], [0, 4.21, 0], [0, 0, 4.3]], "born_charges_e": [{"site": "Bi", "mean": 4.38, "tensor": [[4.4, -0.35, 0], [0.35, 4.4, 0], [0, 0, 4.36]]}, {"site": "Mg1", "mean": 2.09, "tensor": [[2.0, -0.33, 0], [0.33, 2.0, 0], [0, 0, 2.28]]}, {"site": "Mg2", "mean": 2.01, "tensor": [[2.2, 0.06, 0], [-0.06, 2.2, 0], [0, 0, 1.63]]}, {"site": "Al", "mean": 3.55, "tensor": [[3.41, 0.95, 0], [-0.95, 3.41, 0], [0, 0, 3.82]]}, {"site": "O1", "mean": -1.98, "tensor": [[-2.1, -0.2, 0.28], [-0.1, -1.84, 0.32], [0.35, 0.43, -1.99]]}, {"site": "O2", "mean": -2.04, "tensor": [[-2.01, -0.17, 0.42], [-0.06, -2.06, 0.21], [0.48, 0.1, -2.04]]}], "infrared_active_frequencies_cm-1": [200, 237, 295, 306, 312, 320, 349, 395, 417, 427, 441, 460, 484, 533, 534, 561, 636, 660], "permittivity_that_each_adds": [0.43, 0.44, 0.14, 1.99, 0.52, 0.0, 0.1, 0.84, 0.28, 0.01, 1.0, 0.3, 1.12, 0.04, 0.19, 0.22, 0.06, 0.0], "other_optical_frequencies_cm-1": [], "highest_polar_longitudinal_frequency_cm-1": 704}, "ground_state": {"method": "r²SCAN", "program": "dft", "energy_above_hull_meV_per_atom": 50, "magnetic_order": "none"}, "notes_on_the_results": {"notes": ["Of the 7.71 that the ions add to the mean permittivity, 1.99 comes from the vibration at 306 cm⁻¹ (kinetic energy 60% O and 31% Mg), 1.12 from that at 484 cm⁻¹ (74% O and 15% Al) and 1.00 from that at 441 cm⁻¹ (58% O and 38% Mg). The lowest vibration that adds 0.1 or more is at 200 cm⁻¹ (37% Mg, 32% Bi and 25% O), and adds 0.43. The polar vibrations' mean frequency, weighted by what each adds and taken over inverse squares, is 337 cm⁻¹.", "The lowest optical vibration's kinetic energy is 37% Mg, 32% Bi and 25% O, and the highest one's 99% O."]}, "run_times": {"this_property": ["r²SCAN DFPT Γ-point phonons, permittivity and Born charges with their ground state (10 atoms, 162 k-points, further k-points of its own for the field's response): 25 s on 16 vCPUs (Intel Xeon)."]}}